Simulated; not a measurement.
{"property": "core-level binding energies and their shifts (XPS)", "surface": "bare rutile SnO₂(110)", "species": "Hhfac (hexafluoroacetylacetone (enol)), after a reaction on the surface. It is split into C5HF6O2 (bonded to the surface's Sn) and H (bonded to the surface's O). Within the adsorbate 1 O–H bond opened.", "structure_from": "r²SCAN+rVV10 in our DFT code relaxed it, after a search with a learned potential. That search was for the whole adsorbate and met this product on the way, so other products may lie lower, and the barrier to it wasn't calculated. In that functional it lies at -3.24 eV from the clean slab and the free adsorbate.", "series": ["Core levels of the products of the adsorption of Hhfac on bare oxides, changing the oxide", "Core levels of the products of the adsorption of Hhfac on the bare (110) faces of rutile oxides, changing the metal", "Core levels of the products of the adsorption of Hhfac on rutile SnO₂(110), changing how the surface is ended"], "slab": "The slab was cut from the bulk crystal, with 4 trilayers, of which the lowest 2 are held. Its back is bare and relaxed. Here its cell has 98 O, 48 Sn, 5 C, 6 F and 2 H in all, on 1.29 nm², which makes 0.78 of the added species per nm². Binding on this face changes with the number of layers. On the bare slab, split water is bound about 0.1 eV (6%) more weakly than with five or six.", "definition": "A binding energy is the energy that takes one electron out of that atom's core shell, with the other electrons relaxed and the nuclei held, as in the main line of an X-ray photoelectron spectrum (XPS). It counts from the clean face's vacuum level, with the substrate's own lines held where they are on the clean face, as spectra are aligned in practice. A measured spectrum counts from the sample's Fermi level, and so lies several eV lower, so it's the distances between the lines here, the substrate's included, that compare with one. A shift is this line less the other, so that a positive one is a higher binding energy. Its initial-state part is the change in the depth of the shell's Kohn–Sham level without a hole, and its final-state part is the rest, which is negative where the hole is better screened. Satellites, multiplets and vibrations are left out.", "method": "Plane-wave PAW DFT in VASP 6.6.1, in r²SCAN, HSE06 and PBEsol, all on that one structure, with a cutoff of 450 eV, real-space projectors, Gaussian smearing of 0.05 eV, the Γ point, and the Coulomb kernel cut off across the vacuum. The PAW files are O, Sn_d, C, F and H. Each energy is the difference of two self-consistent total energies, with and without the hole (ΔSCF). The hole is spherical and has no spin, and the rest of the core is frozen. The runs have no spin. The electron leaves the slab. Our own classical correction turns the thin slab, with a hole in every cell, into a thick solid with one hole. It treats the hole as a charge in a layered dielectric (after Komsa and Pasquarello, Phys. Rev. Lett. 110, 095505, 2013), whose permittivity is the slab's own answer to a field in r²SCAN. With a hole the bands' fillings are held, with few or no empty bands, so VASP's warnings of too few bands and of their order are expected. The energy is minimised until a step gains under 3 meV, or for at most 16 steps (twice, if those still gain over 30), in PBEsol from the ground state's orbitals, and then in each other functional from the last one's. That aims at the state which grows out of the ground state, though where the hole pulls an empty level down, electrons can drift into it. Charges are Bader's, from critic2, and count the hole's own. They're only a rough guide to a shift, since a hole makes its atom's basin swell, and the border between two atoms of one element moves easily. So a species' gain of Bader electrons overstates what the hole draws from the slab, most of all where its atom is bonded to the surface. A bond here is a distance within about 0.4 Å of the sum of two covalent radii.", "scale": "The calculation gives only differences, so each functional is made to match one measured line of each element, which no shift depends on: O 1s at 539.9 eV in H2O gas (as given by Ozaki et al., 2016); F 1s at 694.31 eV in HF gas (as given by Beach, 1985); C 1s at 290.84 eV in CH4 gas (as given by Wang and Chong, 2025); Sn 3d5/2 at 484.9 eV from the Fermi level in white tin (as given by the X-Ray Data Booklet), with HSE06 made to match r²SCAN on SnMe4 gas instead. ", "known_errors": "Our lab check was on OH, water and small molecules on oxides, half of them on TiO₂. r²SCAN missed 14 measured shifts between two lines of one element in one sample by 0.30 eV on average, or 11% of their mean size (HSE06 by 0.31 eV and PBEsol by 0.29 eV), and by 1.1 at most, and had the right sign in 14 of the 14 of 0.2 eV or more. It missed 4 distances between lines of unlike elements by 0.34 eV on average, or 0.16% (HSE06 by 0.26 eV and PBEsol by 0.53 eV), and by 0.5 at most. That met our own marks. It had no case like this one, with such a species on this sort of substrate, so these values' errors may be larger. The scale of Sn is set in a metallic crystal, and carries over to other materials less well. On such scales r²SCAN's binding energies of gases were off from measurements by -0.1 to +0.1 eV for Sn, -1.2 to -0.3 eV for Ti, -1.1 to -0.3 eV for Cr, +0.3 to +0.4 eV for Fe and +0.2 to +0.9 eV for Co (at most 0.3%), and no other element was tested. A distance between such a line and another element's has that error too, and shifts between like compounds should be surer. On the molecules by which we chose the PAW files, r²SCAN's shifts differed on average from those of all-electron PySCF, whose whole core relaxes, by 0.03 eV for O (2%; 8 molecules; 0.05 eV in the final-state part alone), 0.03 eV for F (3%; 8 molecules; 0.01 eV in the final-state part alone), 0.05 eV for C (1%; 10 molecules; 0.03 eV in the final-state part alone) and 0.03 eV for Sn (1%; 5 molecules; 0.17 eV in the final-state part alone). In tests on a few insulators and semiconductors, a line moved by 0.03 eV on average and 0.16 at most with the holes twice as far apart, at the same coverage (21 holes, in PBEsol); by 0.03 eV on average and 0.10 at most with a thicker slab (9 holes, in PBEsol); by 0.01 eV on average and 0.08 at most with a finer k-mesh (15 holes, in PBEsol); by 0.03 eV on average and 0.13 at most with a cutoff of 600 eV and exact projectors (9 holes, in r²SCAN). Between our thin slabs of one compound, the distance of the substrate's own lines from each other varies by up to about 0.4 eV (0.7 in SrTiO₃). No shift of a surface species from a free molecule was checked against measurements, and such a one also has the error of the face's vacuum level. The lines are for this coverage, and include the field of the species in the other cells. In three PBEsol tests outside metals, a quarter of the coverage moved a line by 0.14 to 0.37 eV, or 14 to 27% of the species' change to the vacuum level. A line also depends on its structure: bonds 0.02 Å shorter moved one molecule's Hf 4f by 0.22 eV.", "substrate": {"about": "Its own lines are of a hole on one atom near the clean slab's middle, which is only 6 Å under its outermost atoms, moved by their initial-state shifts to the mean of that element's atoms there.", "binding_energy_eV": {"Sn 3d5/2": {"r²SCAN": 492.99, "HSE06": 493.2, "PBEsol": 492.61}, "O 1s": {"r²SCAN": 536.94, "HSE06": 537.0, "PBEsol": 536.83}}, "standard_deviation_of_those_atoms'_levels_in_r²SCAN_eV": {"Sn": 0.11, "O": 0.06}, "electronic_permittivity_in_the_slab's_middle_in_r²SCAN": 4.1, "change_of_the_vacuum_level_from_the_clean_face's_in_r²SCAN_eV": -0.38}, "lines": [{"line": "O 1s", "atom": "O1", "which_is": "O in C5HF6O2, bonded to C, and to Sn of the surface", "atoms_like_it_with_itself": 2, "bond_lengths_ang": {"C": [1.26], "surface Sn": [2.1]}, "height_over_the_clean_face's_outermost_heavy_atom_ang": 0.6, "binding_energy_eV": {"r²SCAN": 538.24, "HSE06": 538.3, "PBEsol": 538.06}, "shifts": [{"from": "the substrate's own line", "eV": {"r²SCAN": 1.3, "HSE06": 1.3, "PBEsol": 1.23}, "initial-state_part_in_r²SCAN_eV": 0.59, "final-state_part_in_r²SCAN_eV": 0.71}, {"from": "free Hhfac's O bonded to C", "eV": {"r²SCAN": -0.67, "HSE06": -0.61, "PBEsol": -0.89}, "initial-state_part_in_r²SCAN_eV": 0.74, "final-state_part_in_r²SCAN_eV": -1.41}], "in_r²SCAN": {"bader_charge_without_and_with_the_hole_e": [-1.22, -0.73], "species'_gain_of_bader_electrons_with_the_hole": 0.26, "correction_for_the_hole's_images_already_included_eV": 3.08}}, {"line": "F 1s", "atom": "F2", "which_is": "F in C5HF6O2, bonded to C", "atoms_like_it_with_itself": 6, "bond_lengths_ang": {"C": [1.35]}, "height_over_the_clean_face's_outermost_heavy_atom_ang": 3.3, "binding_energy_eV": {"r²SCAN": 693.73, "HSE06": 693.86, "PBEsol": 693.55}, "shifts": [{"from": "free Hhfac's F bonded to C (the mean of 6 such atoms, at 694.49 eV in r²SCAN, which lie from 694.41 to 694.63)", "eV": {"r²SCAN": -0.75, "HSE06": -0.67, "PBEsol": -0.9}, "initial-state_part_in_r²SCAN_eV": 0.29, "final-state_part_in_r²SCAN_eV": -1.04}], "in_r²SCAN": {"bader_charge_without_and_with_the_hole_e": [-0.65, 0.07], "species'_gain_of_bader_electrons_with_the_hole": 0.13, "range_of_the_like_atoms'_initial-state_shifts_from_this_one_eV": [-0.07, 0.08], "correction_for_the_hole's_images_already_included_eV": 3.43}}, {"line": "C 1s", "atom": "C3", "which_is": "C in C5HF6O2, bonded to O and 2 C", "atoms_like_it_with_itself": 2, "bond_lengths_ang": {"O": [1.27], "C": [1.38, 1.54]}, "height_over_the_clean_face's_outermost_heavy_atom_ang": 1.5, "doubt": "Its energy was slow to settle, probably as electrons drifted into a level that the hole pulls down. So every functional's value may include some or all of that transfer, and a measured line may be split, or lie higher. ", "binding_energy_eV": {"r²SCAN": 293.38, "HSE06": 293.74, "PBEsol": 293.11}, "shifts": [{"from": "free Hhfac's C bonded to O and 2 C (the mean of 2 such atoms, at 294.40 eV in r²SCAN, which lie from 294.33 to 294.47)", "eV": {"r²SCAN": -1.02, "HSE06": -0.87, "PBEsol": -1.21}, "initial-state_part_in_r²SCAN_eV": 0.66, "final-state_part_in_r²SCAN_eV": -1.68}], "in_r²SCAN": {"bader_charge_without_and_with_the_hole_e": [0.77, -0.28], "species'_gain_of_bader_electrons_with_the_hole": 0.3, "range_of_the_like_atoms'_initial-state_shifts_from_this_one_eV": [0.0, 0.06], "correction_for_the_hole's_images_already_included_eV": 3.15}}, {"line": "C 1s", "atom": "C4", "which_is": "C in C5HF6O2, bonded to 3 F and C", "atoms_like_it_with_itself": 2, "bond_lengths_ang": {"F": [1.33, 1.33, 1.35], "C": [1.54]}, "height_over_the_clean_face's_outermost_heavy_atom_ang": 2.4, "binding_energy_eV": {"r²SCAN": 298.01, "HSE06": 298.37, "PBEsol": 297.64}, "shifts": [{"from": "free Hhfac's C bonded to 3 F and C (the mean of 2 such atoms, at 298.93 eV in r²SCAN, which lie from 298.76 to 299.11)", "eV": {"r²SCAN": -0.93, "HSE06": -0.83, "PBEsol": -1.08}, "initial-state_part_in_r²SCAN_eV": 0.25, "final-state_part_in_r²SCAN_eV": -1.18}], "in_r²SCAN": {"bader_charge_without_and_with_the_hole_e": [1.89, 0.92], "species'_gain_of_bader_electrons_with_the_hole": 0.16, "range_of_the_like_atoms'_initial-state_shifts_from_this_one_eV": [0.0, 0.06], "correction_for_the_hole's_images_already_included_eV": 3.31}}, {"line": "C 1s", "atom": "C5", "which_is": "C in C5HF6O2, bonded to H and 2 C", "atoms_like_it_with_itself": 1, "bond_lengths_ang": {"H": [1.08], "C": [1.38, 1.39]}, "height_over_the_clean_face's_outermost_heavy_atom_ang": 2.0, "binding_energy_eV": {"r²SCAN": 290.72, "HSE06": 290.85, "PBEsol": 290.59}, "shifts": [{"from": "free Hhfac's C bonded to H and 2 C", "eV": {"r²SCAN": -1.07, "HSE06": -0.98, "PBEsol": -1.22}, "initial-state_part_in_r²SCAN_eV": 0.31, "final-state_part_in_r²SCAN_eV": -1.38}], "in_r²SCAN": {"bader_charge_without_and_with_the_hole_e": [0.15, -1.22], "species'_gain_of_bader_electrons_with_the_hole": 0.23, "correction_for_the_hole's_images_already_included_eV": 3.2}}, {"line": "Sn 3d5/2", "atom": "Sn6", "which_is": "surface Sn bonded to 5 O, and to O of the species", "atoms_like_it_with_itself": 2, "bond_lengths_ang": {"O": [2.04, 2.04, 2.06, 2.06, 2.07], "species O": [2.11]}, "height_over_the_clean_face's_outermost_heavy_atom_ang": -1.5, "binding_energy_eV": {"r²SCAN": 493.28, "HSE06": 493.51, "PBEsol": 492.88}, "shifts": [{"from": "the substrate's own line", "eV": {"r²SCAN": 0.29, "HSE06": 0.3, "PBEsol": 0.27}, "initial-state_part_in_r²SCAN_eV": 0.19, "final-state_part_in_r²SCAN_eV": 0.1}], "in_r²SCAN": {"bader_charge_without_and_with_the_hole_e": [2.58, 2.89], "correction_for_the_hole's_images_already_included_eV": 2.86}}, {"line": "O 1s", "atom": "O7", "which_is": "surface O bonded to H and 2 Sn", "atoms_like_it_with_itself": 1, "bond_lengths_ang": {"H": [0.97], "Sn": [2.12, 2.12]}, "height_over_the_clean_face's_outermost_heavy_atom_ang": 0.0, "binding_energy_eV": {"r²SCAN": 538.64, "HSE06": 538.68, "PBEsol": 538.45}, "shifts": [{"from": "the substrate's own line", "eV": {"r²SCAN": 1.7, "HSE06": 1.68, "PBEsol": 1.62}, "initial-state_part_in_r²SCAN_eV": 0.66, "final-state_part_in_r²SCAN_eV": 1.04}], "in_r²SCAN": {"bader_charge_without_and_with_the_hole_e": [-1.27, -0.84], "correction_for_the_hole's_images_already_included_eV": 2.93}}], "agreement_of_the_functionals": {"shifts_whose_sign_they_agree_on": 8, "shifts_whose_sign_they_disagree_on": 0, "their_mean_span": "0.19 eV, or 20% of the shifts' mean size"}, "clean_face's_top_atoms'_binding_energies_in_r²SCAN_eV": ["O bonded to 2 Sn, 0.0 Å deep: 535.38", "Sn bonded to 6 O, 1.2 Å deep: 492.40", "O bonded to 3 Sn, 1.3 Å deep: 537.41", "Sn bonded to 5 O, 1.6 Å deep: 493.82", "O bonded to 3 Sn, 2.6 Å deep: 536.42"], "structure": {"about": "In Å, with z along the outward normal. The atoms with lines are numbered, and the rest of the species and the slab's nearest atoms follow.", "cell_ang": [[11.709, 0.0, 0.0], [4.018, 10.997, 0.0], [0.0, 0.0, 27.0]], "atoms": ["O1 0.00 0.00 0.00", "F2 3.55 2.23 2.64", "C3 2.70 0.96 0.88", "C4 0.01 -1.61 1.72", "C5 2.00 -0.16 1.30", "Sn6 2.52 1.79 -2.12", "O7 0.60 4.54 -0.64", "C 0.73 -0.53 0.88", "O 2.37 1.81 -0.01", "C 3.95 1.37 1.68", "F 4.83 2.00 0.91", "F 4.55 0.34 2.27", "F -0.65 -0.99 2.72", "F -0.88 -2.27 0.99", "F 0.85 -2.49 2.27", "H 2.46 -0.75 2.09", "H 0.95 4.04 0.10", "O 2.53 1.82 -4.16", "O 1.94 -0.16 -2.12", "O 0.47 1.96 -2.13", "O 4.58 1.72 -2.03", "O 3.11 3.78 -1.99", "Sn -0.10 -0.03 -2.10", "Sn 1.97 5.50 -1.94", "Sn -0.76 3.58 -1.96", "O 0.57 4.62 -3.22", "O 5.80 8.30 -0.64", "O 3.22 6.36 -0.67", "O -1.89 5.36 -1.92", "O 0.70 7.17 -1.92", "O 4.39 -0.87 -0.66", "O -2.16 0.07 -1.98", "O -0.72 -2.01 -2.03", "O 7.06 0.87 -0.64", "O -2.00 2.72 -0.68", "Sn 5.14 3.65 -2.22", "Sn 4.54 7.32 -1.81", "Sn 5.75 -0.01 -1.83"]}, "run_times": ["the ground state of a slab in VASP, in PBEsol and then r²SCAN and then HSE06, with its answer to a field (159 atoms): 5,089 s on 16 vCPUs (AMD EPYC).", "a core hole of a slab in VASP, in PBEsol and then r²SCAN and then HSE06, 7 runs (159 atoms): 3,151 to 5,209 s each on 16 vCPUs (AMD EPYC, Intel Xeon)."]}